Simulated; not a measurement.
{"formula": "CaCu3Fe4O12", "space_group": "Im-3", "property": "magnetic ordering temperature, exchange couplings and magnons", "method": {"name": "r²SCAN linear response, with a classical Monte Carlo", "program": "The DFT code and UppASD 6.0.2"}, "notes": ["These values belong to the calculated collinear order, which may well not be the real one, and another order would have others.", "The spins are turned slightly, with all the electrons free to relax, and the energy is mapped on E = −Σ J e·e over pairs of unit vectors, so a positive J favours parallel spins.", "The response leaves out the U with which the crystal was relaxed.", "The model leaves out anisotropy, which can hold a collinear order against a small gain.", "The Curie–Weiss temperature is much rougher than an ordering temperature, and can have the wrong sign where couplings compete.", "A coupling's neighbours are the number of such pairs that an atom of its first site has, on average.", "The remaining notes are on the crystal's structure and ground state.", "r²SCAN+U can choose the wrong magnetic order, or give one to a crystal that really has none."], "caution": "Some of these results are doubtful; see the notes after them.", "values": {"curie_temperature_K": null, "mean_field_temperature_K": null, "curie_weiss_temperature_K": -274, "model_keeps_the_order": false, "magnon_bandwidth_meV": null, "mean_spins_with_what_they_induce_μB": {"Fe": 4.36}, "chief_couplings": [{"pair": "Fe–Fe", "distance_Å": 3.67, "neighbours": 3, "spins": "opposed", "J_meV": -26.2}, {"pair": "Fe–Fe", "distance_Å": 3.67, "neighbours": 3, "spins": "parallel", "J_meV": 13.1}, {"pair": "Fe–Fe", "distance_Å": 5.19, "neighbours": 3, "spins": "parallel", "J_meV": 1.6}, {"pair": "Fe–Fe", "distance_Å": 5.19, "neighbours": 3, "spins": "opposed", "J_meV": -1.2}, {"pair": "Fe–Fe", "distance_Å": 5.19, "neighbours": 6, "spins": "half opposed", "J_meV": 0.8}, {"pair": "Fe–Fe", "distance_Å": 6.36, "neighbours": 1.5, "spins": "parallel", "J_meV": -1.4}, {"pair": "Fe–Fe", "distance_Å": 6.36, "neighbours": 6, "spins": "parallel", "J_meV": -0.7}, {"pair": "Fe–Fe", "distance_Å": 6.36, "neighbours": 0.5, "spins": "parallel", "J_meV": 0.5}, {"pair": "Fe–Fe", "distance_Å": 7.35, "neighbours": 3, "spins": "parallel", "J_meV": -7.5}, {"pair": "Fe–Fe", "distance_Å": 7.35, "neighbours": 1.5, "spins": "parallel", "J_meV": -3.3}, {"pair": "Fe–Fe", "distance_Å": 7.35, "neighbours": 1.5, "spins": "parallel", "J_meV": -0.4}, {"pair": "Fe–Fe", "distance_Å": 8.21, "neighbours": 24, "spins": "half opposed", "J_meV": {"from": -0.5, "to": 0.4}}, {"pair": "Fe–Fe", "distance_Å": 9.0, "neighbours": 24, "spins": "half opposed", "J_meV": {"from": -0.6, "to": 0.1}}]}, "structure": {"cell": {"a": 7.346}, "sites": [["Ca", "2a", 0, 0, 0], ["Cu", "6b", 0, 0.5, 0.5], ["Fe", "8c", 0.25, 0.25, 0.25], ["O", "24g", 0, 0.1695, 0.3121]], "relaxed_in": "r²SCAN+U (U = 3 eV on Cu and 2.5 eV on Fe)", "starting_structure": "a calculated one from the Materials Project"}, "ground_state": {"method": "r²SCAN+U", "program": "dft", "energy_above_hull_meV_per_atom": 50, "magnetic_order": "ferrimagnetic"}, "notes_on_the_results": {"notes": ["An oxide or a halide without a gap is often a false metal, whose couplings can be far from the real crystal's.", "In this calculation it is a metal. The moment on O (0.16 μB) counts as induced, and not as a spin. Induced moments are by Hirshfeld's partitioning.", "All of one atom's couplings add up to: Fe +88.7 meV. In such a sum each counts as positive where it favours this order. The model fades them out between 12 and 24 Å, and each sum is of the faded ones, though the chief couplings are given whole. Pairs that the crystal's symmetry relates have different couplings in this order, which no Heisenberg model on a rigid lattice would give. One cause may be that the order strains the cell, so that the pairs' lengths differ from those listed by up to 0.02 Å. The couplings are therefore averaged, and then add up to: Fe −34.2 meV. In the model, parallel spins lie 18 meV per spin above this order, with the structure held.", "Cooled in UppASD, the model ends in a spiral or canted state, 35 meV per spin below this order. In that state the Fe–Fe pairs at 3.67 Å that are parallel in this order have a mean cosine of −0.50, and the Fe–Fe pairs at 7.35 Å that are parallel in this order have a mean cosine of −0.50. That is for the averaged couplings. With those that were calculated, a small turn lowers this order's energy.", "In a classical Monte Carlo (UppASD) the cooled state orders at 72 K, against 141 K in mean field. Since that state isn't the collinear order that was calculated, neither of its temperatures is given as a value. Couplings from small turns may not hold so far from the calculated order, so they suggest only that turning some spins would lower it. In a ferrimagnet the Curie–Weiss temperature describes only the susceptibility far above the transition, and says little about the transition itself.", "The response is on a k-mesh of 512 points, with a smearing of 0.1 eV.", "A metal's distant couplings converge slowly. In our test on 142 metals of up to 16 atoms, by the force theorem, a k-mesh 1.5 times as fine, with the couplings faded out by 36 Å, changed the mean-field temperature by a median 1%. It changed those stiffnesses and magnon speeds that we would give as values by a median 3%, and one in ten by over 14%, and it reversed the order's stability against small turns in 9 of the metals.", "The remaining notes are on the crystal's structure and ground state.", "In its magnetic order, a distortion strains the crystal by up to 0.3% and shifts atoms by up to 0.02 Å, which is averaged out in the structure that is given.", "The crystal comes out as a metal with its U, which suits insulators: a U favours moments, and an order of charges or orbitals that would open a gap can be missed."]}, "run_times": {"this_property": ["r²SCAN single point (20 atoms, 80 k-points, spin-polarised, light settings): 32 s on 4 vCPUs (AMD EPYC).", "r²SCAN single point with exchange couplings (20 atoms, 8×8×8 k-mesh, spin-polarised): 44 min on 8 vCPUs (Intel Xeon).", "UppASD, classical Heisenberg Monte Carlo temperature scan with the model's ground state (4 spins and 2,376 couplings per cell, supercells of some thousands of spins): 14 min on 2 vCPUs (AMD EPYC).", "Together these used 6.4 vCPU-hours."]}}